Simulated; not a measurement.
{"formula": "Y6AgIn3", "space_group": "P2_1/m", "property": "magnetic ground state among collinear orders", "method": {"name": "r²SCAN", "program": "dft", "known_error": "On metals with no moment on V to Ni or in an f shell in our tests, it told rightly whether a magnet has a net moment or is an antiferromagnet in 4 of 7, gave moments to 7 of 18 that have no magnetic order, and made weak magnets' moments several times too large. Its competing phases and elements may have used any of our builds. Put on one zero, their energies agreed within 0.13 meV per atom in nine of ten, but about one magnetic run in fifty ended in another state."}, "notes": ["The moments are spins alone, and a site's is that within a sphere whose radius is about 0.4 of its atom's shortest bond.", "A label such as Y1 counts that element's sites, in the structure's order.", "The polarisation is averaged over about 0.1 eV."], "caution": "Some of these results are doubtful; see the notes after them.", "values": {"magnetic_order": "ferromagnetic", "kind_of_order_is_decided_in_this_method": false, "net_moment_μB_per_formula_unit": 1.48, "magnetisation_T": 0.063, "site_moments_μB": {"Y1": 0.18, "Y3": 0.3, "Y4": 0.15, "Y5": 0.11, "Y6": 0.04, "In2": -0.06}, "spin_polarisation_at_fermi_level_percent": 13, "list_of_orders": [{"order": "parallel spins", "energy_meV_per_magnetic_atom": 0}, {"order": "spins opposed in all of the Y1–Y3 pairs at 8.74 Å", "energy_meV_per_magnetic_atom": 0.9}, {"order": "another order (0.3 μB on only half of the Y)", "energy_meV_per_magnetic_atom": 2.3}, {"order": "no moments", "energy_meV_per_magnetic_atom": 12.0}]}, "structure": {"cell": {"a": 9.272, "b": 5.318, "c": 11.693, "beta": 108.59}, "sites": [["Y", "2e", 0.0358, 0.25, 0.4126], ["Y", "2e", 0.2621, 0.25, 0.0004], ["Y", "2e", 0.3634, 0.25, 0.3337], ["Y", "2e", 0.3999, 0.25, 0.6276], ["Y", "2e", 0.6512, 0.25, 0.1848], ["Y", "2e", 0.837, 0.25, 0.8307], ["Ag", "2e", 0.5475, 0.25, 0.891], ["In", "2e", 0.1218, 0.25, 0.7163], ["In", "2e", 0.7221, 0.25, 0.5313], ["In", "2e", 0.9741, 0.25, 0.1202]], "relaxed_in": "r²SCAN", "starting_structure": "a calculated one from the Alexandria database"}, "ground_state": {"method": "r²SCAN", "program": "dft", "energy_above_hull_meV_per_atom": 85}, "notes_on_the_results": {"notes": ["By their coarse meshes of k-points, the list's energies can be several meV off.", "The magnetic order is undecided, since the lowest states are too close to rank with confidence. One of them has opposed spins and no net moment, and the values are for another. DFT often gives a metal weak moments that the real one lacks, so this one's may not be real.", "This is the lowest state found from 23 collinear starts. The list's distances and energies, per magnetic atom, are from rougher runs with fewer k-points, on the structure relaxed from parallel spins. With the full k-points, and relaxed only where that promised a gain, the best other state lies 0.5 meV per magnetic atom higher. The atoms that count as magnetic here are half of the Y."]}}